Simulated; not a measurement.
{"formula": "KBe3VF9", "space_group": "P-6c2", "property": "orbital make-up of the electronic states", "method": {"name": "r²SCAN+U (U = 1 eV on V), with Löwdin's projections of the states", "program": "our DFT code", "known_error": "In our tests on eleven compounds of Cr to Ni, VASP's U, which acts on other orbitals than our DFT code's, gave the d states 1 to 9 points more of the valence edge, in one made the lowest empty state another band's, and moved the d states' centre up by up to 0.4 eV and the anion's p down by up to 0.6 in the five where those were compared, while another choice of orbitals often changes a share by 10 to 60% of itself."}, "notes": ["Our DFT code projects the states on free atoms' orbitals, made orthogonal by Löwdin's method, and our own script averages over energy, so counts and shares are approximate.", "A shell's centre is the mean energy of the middle 80% of its filled states, over all its element's atoms, and its marks are the means around their 10% and 90% points. Its count includes its share of the bonds, so a formally empty shell has one too.", "What a shell has below the lowest energy that is counted, as in the 2s bands of N, O and F, is left out, so its count can be short.", "Energies are from the valence-band top, and states are counted down to −12 eV, or −17 for K 3p. A shell may have gaps between its marks, so its centre is a mean and needn't be a level. Weight in a distant band can pull a mark far out, and the centre too.", "The U lowers the filled states of the shell that it acts on and raises the empty ones, so these figures depend on its size.", "The shares of the highest filled and the lowest empty state are means over any states that are degenerate with them. Those within 0.3 eV can differ, since a flatter band nearby can outweigh that state.", "The remaining notes are on the crystal's structure and ground state.", "In our tests on five chlorides and bromides, the gap in r²SCAN with a U was up to 1.5 eV too narrow. We have tested no fluoride, whose gap may be several eV too narrow.", "r²SCAN+U can choose the wrong magnetic order, or give one to a crystal that really has none."], "caution": "Some of these results are doubtful; see the notes after them.", "structure": {"cell": {"a": 6.623, "c": 9.728}, "sites": [["K", "2a", 0, 0, 0], ["Be", "6k", 0.446, 0.06, 0.25], ["V", "2c", "1/3", "2/3", 0], ["F", "6k", 0.4271, 0.2881, 0.25], ["F", "12l", 0.076, 0.4027, 0.1195]], "relaxed_in": "r²SCAN+U (U = 1 eV on V)", "starting_structure": "a guess, made by putting other elements into another crystal's structure, and relaxing or resizing it with learned potentials"}, "values": {"filled_shells": {"K 3p": {"electrons_per_atom": 6.0, "centre_eV": -14.06, "lower_mark_eV": -14.1, "upper_mark_eV": -14.0}, "V 3d": {"electrons_per_atom": 3.4, "centre_eV": -0.58, "lower_mark_eV": -6.7, "upper_mark_eV": 0.0}, "F 2p": {"electrons_per_atom": 5.6, "centre_eV": -6.71, "lower_mark_eV": -8.7, "upper_mark_eV": -5.5}}, "shares_within_0.3_eV_of_the_valence_band_top_percent": {"V 3d": 93, "F 2p": 6, "the rest": 1}, "shares_within_0.3_eV_of_the_conduction_band_bottom_percent": {"F 2p": 1, "the rest": 98}, "shares_of_the_highest_filled_state_percent": {"V 3d": 93, "F 2p": 6, "the rest": 1}, "shares_of_the_lowest_empty_state_percent": {"the rest": 100}}, "ground_state": {"method": "r²SCAN+U", "program": "our DFT code", "energy_above_hull_meV_per_atom": 0, "magnetic_order": "antiferromagnetic", "kind_of_order_is_decided_in_this_method": false}, "notes_on_the_results": {"notes": ["The highest energy at which K 3p holds most of the states is −14.02 eV, and the next band begins 4.50 eV above that.", "The rest of the states lies in shells that aren't named, such as most elements' outer s, or in no orbital, as between the atoms. At the conduction-band bottom it is so large that the named shells are a poor description. Most metals' empty p shells aren't projected on, so their neighbours' counts and shares take in part of that weight.", "The remaining notes are on the crystal's structure and ground state.", "The magnetic order is undecided, since the lowest states are too close to rank with confidence.", "The gap depends on the order: in r²SCAN+U and on the same k-points, another state, with a net moment of 3.0 μB per formula unit, has a gap that is 0.10 eV narrower."]}, "run_times": {"this_property": ["Our DFT code, r²SCAN+U single point with density of states (28 atoms, 75 k-points, 600-point k-mesh for the density of states, spin-polarised): 99 s on 16 vCPUs (Intel Xeon)."]}}